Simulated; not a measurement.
{"formula": "Mo3SCl7", "space_group": "P3m1", "property": "a calculation that gave no result", "of": {"calculation": "magnetocrystalline anisotropy", "settings": {"functional": "r2SCAN", "self-consistent": false}}, "method": {"name": "magnetocrystalline anisotropy, for the crystal as relaxed in r²SCAN+U+rVV10 (U = 2.7 eV on Mo)", "program": "dft"}, "notes": ["The remaining notes are on the crystal's structure and ground state.", "r²SCAN+U+rVV10 can choose the wrong magnetic order, or give one to a crystal that really has none."], "caution": "The crystal's structure or ground state is in some doubt; see the notes after the results.", "structure": {"cell": {"a": 7.195, "c": 5.824}, "sites": [["Mo", "3d", 0.1625, 0.8375, 0], ["S", "1a", 0, 0, 0.2379], ["Cl", "1b", "1/3", "2/3", 0.7462], ["Cl", "3d", 0.4958, 0.5042, 0.2333], ["Cl", "3d", 0.8372, 0.1628, 0.7557]], "relaxed_in": "r²SCAN+U+rVV10 (U = 2.7 eV on Mo)", "starting_structure": "a calculated one, made by putting other elements into a structure from the Materials Project or the Crystallography Open Database and relaxing it with the learned potential PET-OMat"}, "ground_state": {"method": "r²SCAN+U+rVV10", "program": "dft", "energy_above_hull_meV_per_atom": 18, "magnetic_order": "ferrimagnetic", "kind_of_order_is_decided_in_this_method": false}, "notes_on_the_results": {"notes": ["The anisotropy is not settled, since spin–orbit coupling cants the spins or mixes the levels too strongly for second variation to hold. Second variation gives K = 0.68 MJ/m³, which isn't given as a value. Spin–orbit coupling is added to the collinear state by second variation. In r²SCAN the spin moments within atomic spheres are Mo 2.01 and −1.92; Cl2 0.04 and 0.00; Cl3 0.05 and 0.00 μB. This calculation leaves out the U, so its moments and gap differ from the ground state's. The net spin moment gives μ₀M = 0.13 T. Without spin–orbit coupling, and on a rough k-mesh, the gap is about 1.3 eV. The finest k-mesh has 400 points, with 146 empty bands and a smearing of 0.05 eV.", "The remaining notes are on the crystal's structure and ground state.", "The crystal's relaxation moved far from the starting structure.", "The magnetic order is undecided, since most of the net moment is that of Mo spins, alone or in chains or layers, on which the other spins' couplings largely cancel, and no order was obtained that differs only in that these alternate.", "In its magnetic order, a distortion strains the crystal by up to 1.5% and shifts atoms by up to 0.04 Å, which is averaged out in the structure that is given.", "A U works against bonds between atoms of Mo or W, and favours moments in their place. In this crystal, atoms of Mo or W have moments, and their polyhedra share edges or faces. Not all such neighbours really bond. But if these do, their moments, their couplings and the gap may be false, and a form with shorter bonds may be more stable.", "The gap in r²SCAN+U+rVV10 may be too narrow, but a U on Mo or W can also open a gap in a crystal that is really a metal."]}, "run_times": {"this_calculation": ["r²SCAN single point with force-theorem magnetic anisotropy (11 atoms, 50 k-points, spin-polarised): 2.6 min on 4 vCPUs (Intel Xeon).", "r²SCAN single point with force-theorem magnetic anisotropy (11 atoms, 50 k-points, 400-point k-mesh for the non-self-consistent bands, spin-polarised): 96 s on 16 vCPUs (AMD EPYC).", "pymatgen, Ewald sums of magnetic dipoles: 1 s on 4 vCPUs (Intel Xeon).", "Together these used 36 vCPU-minutes."]}}